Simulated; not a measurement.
{"formula": "Sr2Pd2Cu", "space_group": "Immm", "property": "plasma frequency and Fermi velocity", "method": {"name": "r²SCAN", "program": "The DFT code and BoltzTraP2 26.3.1", "known_error": "In our tests on 28 metals, its plasma frequencies missed the measured ones by 13% in the median and were mostly too high, most of all in the magnets Fe and FeSn, at 1.7 and 2.6 times the measured."}, "notes": ["BoltzTraP2 interpolated the bands from 903 irreducible k-points. The sums over the Fermi surface are at 300 K, without spin–orbit coupling. The plasma frequency is Drude's, unscreened. All electrons are taken to have one mean free path λ, which isn't calculated. Correlations that make electrons heavier are left out."], "structure": {"cell": {"a": 4.425, "b": 5.714, "c": 9.147}, "sites": [["Sr", "4i", 0, 0, 0.3049], ["Pd", "4g", 0, 0.2462, 0], ["Cu", "2b", 0, 0.5, 0.5]], "relaxed_in": "r²SCAN", "starting_structure": "a calculated one from the Alexandria database"}, "values": {"plasma_frequency_eV": 4.21, "rms_fermi_velocity_1e5_m_per_s": 7.08, "resistivity_times_mean_free_path_1e-16_ohm_m2": 19.9, "lowest_plasma_frequency_eV": 3.59, "highest_plasma_frequency_eV": 4.53, "resistivity_times_mean_free_path_along_best_axis_1e-16_ohm_m2": 16.9, "resistivity_times_mean_free_path_along_worst_axis_1e-16_ohm_m2": 25.7}, "ground_state": {"method": "r²SCAN", "program": "dft", "energy_above_hull_meV_per_atom": 0, "magnetic_order": "none"}, "notes_on_the_results": {"notes": ["The plasma frequency is 4.53 eV along a, 4.45 along b and 3.59 along c, with a root mean square of 4.21. On their own k-mesh, these sums have 0.31 states per eV and atom at the Fermi level.", "The resistivity times λ is 16.9 × 10⁻¹⁶ Ω m² along a, 19.1 along b and 25.7 along c, with a harmonic mean of 19.9."]}, "run_times": {"this_property": ["r²SCAN single point with band energies, 4 runs (5 atoms, 432 k-points): from 19 s (bands at 136 k-points) to 33 s (bands at 320 k-points) on 4 vCPUs (AMD EPYC), summing to 1.9 min.", "r²SCAN single point with band energies (5 atoms, 432 k-points, bands at 903 k-points): 10 s on 16 vCPUs (AMD EPYC).", "BoltzTraP2, band interpolation and Boltzmann transport, 3 runs (5 atoms, 3 bands): from 6 s (298 irreducible k-points) to 10 s (903 irreducible k-points) on 4 vCPUs (AMD EPYC), summing to 23 s.", "Together these used 12 vCPU-minutes."]}}